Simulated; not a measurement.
{"formula": "BaCo2Al3", "space_group": "Cmcm", "property": "electric field gradients and quadrupole couplings", "method": {"name": "r²SCAN", "program": "dft", "known_error": "In our tests on 74 crystals, none a known magnet or with a U, 83 quadrupole couplings lay typically 10% from the measured ones, but small ones can be far off, and in four salts with nearly degenerate d orbitals Fe's Mössbauer splittings were mostly 1.6 to 3 times too large."}, "notes": ["The gradients are for atoms at rest. Vzz is the tensor's principal value of largest size. A coupling is the size of eQVzz/h, for the isotope's tabulated quadrupole moment Q (Stone, IAEA, INDC(NDS)-0833, 2021). A site's number counts its element's sites in the structure's order.", "The gradients are those of the magnetic state, whose order, uneven filling of the orbitals or slight distortion can give a site a gradient or an asymmetry that the structure's symmetry forbids. Where it makes a site's atoms differ, the largest is given. An NQR line leaves out the hyperfine field of that order, which would split it.", "The remaining notes are on the crystal's structure and ground state.", "r²SCAN puts the magnetic metals Cr, Fe and Co too low in energy beside many of their compounds, so one that has been made can seem unstable, most of all where that element is among its competing phases.", "r²SCAN can give a metal moments that are too large, or that the real one lacks, and can choose the wrong order."], "caution": "Some of these results are doubtful; see the notes after them.", "values": {"sites": {"Ba": {"Vzz_1e21_V_per_m2": -14.6, "asymmetry": 0.36, "isotope": "137Ba", "quadrupole_coupling_size_MHz": 83.4, "highest_NQR_line_MHz": 42.6}, "Co": {"Vzz_1e21_V_per_m2": -1.88, "asymmetry": 0.42, "isotope": "59Co", "quadrupole_coupling_size_MHz": 19.1, "highest_NQR_line_MHz": 4.02}, "Al1": {"Vzz_1e21_V_per_m2": -2.79, "asymmetry": 0.55, "Vzz_axis": "along a", "isotope": "27Al", "quadrupole_coupling_size_MHz": 9.88, "highest_NQR_line_MHz": 2.82}, "Al2": {"Vzz_1e21_V_per_m2": -3.26, "asymmetry": 0.87, "Vzz_axis": "at 33° to its shortest bond (to Co)", "isotope": "27Al", "quadrupole_coupling_size_MHz": 11.6, "highest_NQR_line_MHz": 3.12}}}, "structure": {"cell": {"a": 10.829, "b": 8.046, "c": 5.029}, "sites": [["Ba", "4c", 0, 0.1436, 0.25], ["Co", "8e", 0.3043, 0, 0], ["Al", "4c", 0, 0.5665, 0.25], ["Al", "8g", 0.2055, 0.7689, 0.25]], "relaxed_in": "r²SCAN", "starting_structure": "a calculated one from the Alexandria database"}, "ground_state": {"method": "r²SCAN", "program": "dft", "energy_above_hull_meV_per_atom": 151, "magnetic_order": "antiferromagnetic"}, "notes_on_the_results": {"notes": ["By Löwdin's projections, Al1's p orbital along the axis of Vzz holds 0.89 electrons, and the two across it 0.72 each on average; Al2's p orbital along the axis of Vzz holds 0.92 electrons, and the two across it 0.71 each on average. These counts move charge from anions to cations, so they compare only between sites with like neighbours, and to about 0.03 electron. In our tests such counts followed large changes of a gradient, but not always those of about 10%.", "At Ba and Co, a coarser mesh of k-points may change the gradient by up to a quarter, or by 0.04 × 10²¹ V/m² where it is small.", "Where the asymmetry is near 1, Vzz's sign and axis say little."]}, "run_times": {"this_property": ["r²SCAN single point with electric field gradients, 2 runs (24 atoms, spin-polarised): 53 s (216 k-points) and 61 s (432 k-points) on 16 vCPUs (Intel Xeon).", "r²SCAN single point (24 atoms, 216 k-points, spin-polarised): 28 s on 16 vCPUs (AMD EPYC).", "Together these used 38 vCPU-minutes."]}}